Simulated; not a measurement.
{"formula": "CsHoCdTe3", "space_group": "Cmcm", "property": "point defect", "of": {"defect": "Cd on Ho's site"}, "method": {"name": "DD-RSH-CAM supercell at one k-point, with the atoms held where r²SCAN+rVV10 left them after a search in PBEsol, and corrected for its size", "program": "VASP 6.6.1, with our DFT code for the band gap and the permittivities, and pydefect 0.10.1 for the correction"}, "notes": ["Charges from +1 to −1 were calculated, in a supercell of 48 atoms whose images lie 10.7 Å apart. There, at one mean-value k-point, away from Γ, VASP relaxed nine defect structures with PBEsol, and then, with r²SCAN+rVV10, the best at each charge that the defect held. A relaxation stops, often at its first step in the second functional, once it is predicted to gain under 4 meV more in the first or 8 meV in the second, and that gain is counted. One that runs out of steps may have up to 50 meV left. The size correction (after Kumagai and Oba) uses a static permittivity of 7.3 to 14.3 by axis.", "VASP then ran DD-RSH-CAM on four of the defect's structures and on the perfect cell, with the atoms held. Those are the states that were stable in r²SCAN or might become so, and the hybrid hasn't tested any other charge. The valence-band top is the perfect cell's highest level, moved by r²SCAN's step from its k-point to the true top, and the gap of 2.5 eV is DD-RSH-CAM's by our DFT code. These values leave out spin–orbit coupling, which narrows the ground state's gap by 0.25 eV. The 4f electrons of Ho are held in the core, so any band edge, level or trapping that they would bring is left out. DD-RSH-CAM's share of exact exchange falls from 100% at short range to 16% at long range, which is the inverse of the crystal's electronic permittivity, and is half way between at 0.4 Å.", "This Cd has no valence electron left to give once the defect's charge is −1, so at +1 the further holes are on the host's atoms. Only the nearest neighbours are listed, so longer bonds may be left out.", "The remaining notes are on the crystal's structure and ground state.", "Ho is calculated as trivalent, with its 4f electrons held in the core, so their moment and levels are left out. Its PAW file is pslibrary's, regenerated with an added f projector that was set by agreement with VASP.", "The gap in r²SCAN+rVV10 is typically 20 to 30% too narrow, by our tests.", "With spin–orbit coupling a gap in r²SCAN+rVV10 is usually too narrow, so it needn't be nearer the real one than the gap without.", "The ground state's values with spin–orbit coupling are our DFT code's without it, plus the changes that VASP finds in r²SCAN, since our DFT code can't add it with our PAW files that hold 4f electrons in the core."], "caution": "Some of these results are doubtful; see the notes after them.", "values": {"host_band_gap_eV": 2.55, "stable_charges": [1, -1], "further_charges_may_be_stable": true, "transition_levels": [{"charges": "+1/-1", "above_valence_band_eV": 0.45, "below_conduction_band_eV": 2.1}]}, "structure": {"cell": {"a": 4.476, "b": 16.729, "c": 11.731}, "sites": [["Cs", "4c", 0, 0.2512, 0.25], ["Ho", "4a", 0, 0, 0], ["Cd", "4c", 0, 0.5414, 0.25], ["Te", "4c", 0, 0.936, 0.25], ["Te", "8f", 0, 0.3758, 0.5442]], "relaxed_in": "r²SCAN+rVV10", "starting_structure": "a measured one from the Crystallography Open Database"}, "ground_state": {"method": "r²SCAN+rVV10", "program": "our DFT code", "energy_above_hull_meV_per_atom": 0, "magnetic_order_without_4f_moments": "none"}, "notes_on_the_results": {"notes": ["As the Fermi level rises through the gap, the defect's charge goes from +1 to −1. (+1/−1) lies 0.45 eV above the valence-band top and 2.10 eV below the conduction-band bottom. It takes more than one electron at once, but there the charge 0 lies 0.01 eV higher, so near that a negative U isn't shown.", "Counting from the valence-band top, the study from r²SCAN+rVV10's energies, in HSE06's gap of 2.2 eV, has (0/−1) at 0.42 eV. That puts (0/−1) 1.77 eV below HSE06's conduction-band bottom. That study's energy at a charge of 0 isn't plain r²SCAN's, whose self-interaction tends to spread a carrier. The trapped hole's energy is taken from its orbital, as calculated in the same structure without that carrier.", "At a charge of −1, it has 6 Te at 3.04 to 3.21 Å and 4 Cd at 3.74 Å, where Ho had 6 Te at 3.11 Å and 4 Cd at 3.75 Å. At a charge of +1, it has 6 Te at 2.83 to 3.30 Å and 2 Cd at 3.41 to 3.47 Å, where Ho had 6 Te at 3.11 Å and 4 Cd at 3.75 Å (of which 2 Cd are now 4.22 to 4.29 Å away), and lies 0.7 Å off the site, and 2 Te atoms have moved 0.8 Å towards the defect's site, and two Te have formed a bond of 2.82 Å.", "With self-interaction taken out, the study in r²SCAN traps a hole 0.42 eV from the valence-band top, at a charge of 0. Methods can differ by half an eV or more on such a carrier, even on one structure.", "No starting structure put a second hole into the first one's distortion, so a state with two may lie lower than any here, which would deepen its level or add one.", "The remaining notes are on the crystal's structure and ground state.", "The ground state's band edges weren't searched for again with spin–orbit coupling, so its gap with that may be too wide."], "on_the_method": {"known_error": "This sort of defect wasn't checked systematically, but donors' levels deeper than 0.1 eV were 0.4 eV from measured ones on average, and anion vacancies' 0.2 eV."}}, "run_times": {"this_property": ["Our DFT code, r²SCAN DFPT permittivity and Born charges with their ground state (12 atoms, 48 k-points, 256-point k-mesh for the field's response in a reduced basis): 4.9 min on 16 vCPUs (AMD EPYC).", "Our DFT code, RPA@r²SCAN dielectric matrix at one q-point with its ground state (12 atoms, 3 k-points, 1,832 empty bands, 150 eV screening cutoff): 94 s on 16 vCPUs (Intel Xeon).", "Our DFT code, DD-RSH-CAM single point (12 atoms, 24 k-points): 2.3 min on 16 vCPUs (Intel Xeon).", "Our DFT code, DD-RSH-CAM's screened stand-in single point with band energies (12 atoms, 24 k-points, bands at 1 k-point): 4.4 min on 16 vCPUs (Intel Xeon).", "Our DFT code, r²SCAN single point, 2 runs (12 atoms): 14 s (24 k-points) and 29 s (120 k-points) on 4 vCPUs (Intel Xeon).", "Our DFT code, r²SCAN single point with band energies (12 atoms, 24 k-points, bands at 48 k-points): 6 s on 16 vCPUs (AMD EPYC).", "Our DFT code, r²SCAN single point with band energies, 2 runs (12 atoms): 20 s (24 k-points, bands at 8 k-points) and 31 s (81 k-points, bands at 4 k-points) on 4 vCPUs (Intel Xeon).", "Our DFT code, HSE06 single point with band energies (12 atoms, 24 k-points, bands at 1 k-point): 2.5 min on 16 vCPUs (AMD EPYC).", "Our DFT code, r²SCAN DFPT Γ-point phonons, permittivity and Born charges with their ground state (12 atoms, 48 k-points, 256-point k-mesh for the field's response in a reduced basis): 9.7 min on 16 vCPUs (AMD EPYC).", "pydefect, finite-size charge corrections, 15 runs: 2 to 4 s each on 4 vCPUs (AMD EPYC), summing to 34 s.", "Its runs, timed or not, include those on the perfect crystal, and the semilocal search for the defect's structures."]}}